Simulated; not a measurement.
{"formula": "Cu2Cr3NbS8", "space_group": "P222_1", "property": "altermagnetism and spin splitting", "method": {"name": "r²SCAN", "program": "dft", "known_error": "Its classing of a given order agreed with a second analysis for all 137 antiferromagnets in our tests, so it is as sure as the calculated order and structure."}, "notes": ["These values belong to the calculated collinear order, which may well not be the real one, and another order would have others.", "The remaining notes are on the crystal's structure and ground state.", "Without a U, r²SCAN can turn an insulating sulfide or selenide with moments into a metal, as r²SCAN did GaV₄S₈ in our tests, though most such metals had no gap in HSE06 either.", "r²SCAN can give a metal moments that are too large, or that the real one lacks, and can choose the wrong order."], "caution": "The crystal's structure or ground state is in some doubt; see the notes after the results.", "values": {"is_altermagnet": false, "largest_spin_moment_within_a_sphere_μB": 2.75, "best_other_order_less_best_altermagnet_meV_per_magnetic_atom": -15}, "structure": {"cell": {"a": 7.099, "b": 9.907, "c": 6.982}, "sites": [["Cu", "2c", 0, 0.1137, 0.25], ["Cu", "2d", 0.5, 0.3632, 0.25], ["Cr", "2a", 0.5013, 0, 0], ["Cr", "4e", 0.2513, 0.2492, 0.7525], ["Nb", "2b", 0.0199, 0.5, 0], ["S", "4e", 0.0037, 0.2533, 0.5114], ["S", "4e", 0.2479, 0.4978, 0.7456], ["S", "4e", 0.2673, 0.0098, 0.7514], ["S", "4e", 0.4983, 0.2412, 0.5197]], "relaxed_in": "r²SCAN", "starting_structure": "a calculated one from the Materials Project"}, "ground_state": {"method": "r²SCAN", "program": "dft", "energy_above_hull_meV_per_atom": 2, "magnetic_order": "antiferromagnetic", "kind_of_order_is_decided_in_this_method": false}, "notes_on_the_results": {"notes": ["In the calculated order, spins are parallel out to 6.03 Å, and opposed in half of the Cr2–Cr2 pairs at 6.06 Å and in none of the Cr1–Cr2 pairs at 6.07 Å. An element's sites are numbered as they come in the structure. The real crystal's pattern can be another.", "It isn't an altermagnet, since a translation takes one spin's atoms to the other's, which makes the two spins' bands the same at every k-point. Of the orders that were searched, the best altermagnet lies 15 meV per Cr higher. That compares the best order of each sort on the structure and k-points of the search's rougher runs, and so leaves out what each gains by relaxing.", "The remaining notes are on the crystal's structure and ground state.", "The magnetic order is undecided, since the lowest states are too close to rank with confidence."]}}